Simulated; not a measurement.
{"series": "On surfaces of HfO₂ that end in a halide, a metal atom takes 2 NMe₂ in exchange for the surface's halide", "what_changes": "the face or the site", "about": "These values are gathered from the members' own records, and the series may have further members that aren't given here. A pair of members is compared in the methods that have both. The methods disagree on it if two put it in opposite orders, each by more than any stated margin, and it's otherwise too close to tell if one is within that margin. Signs are counted likewise. A percentage is null where the mean size is within the margin. Agreement between methods doesn't show that they're right.", "quantities": [{"quantity": "the energy to take up the last ligand from its acid, in eV", "methods_and_checks": ["A model of a step in thermal atomic layer etching. Materials and reagents are varied systematically, so this pair needn't be a known or workable etch. Each value is the energy of its equation's right side less the left, so a large positive one is a very unfavourable step. What isn't in square brackets is a gas. Each gas is the one written molecule, though some would condense or form dimers, as those of Al and Ga do strongly. Plane-wave PAW DFT, with no zero-point terms. Learned potentials proposed the structures, r²SCAN+rVV10 converged them, and any other method is a single point on those. RPBE has no dispersion term, so can put a state that dispersion binds, as it does a large adsorbed molecule, far too high. This sort missed our check against the temperatures at which chlorosilanes and TiCl₄ begin to etch fluoride powders, which tests only an order. Over 17 cases, the energy of an atom's whole removal from one flat face in r²SCAN+rVV10 put 28 of 38 like pairs (74%) in the measured order, where the mark was 75% and chance gives 50%. Those cases rest on seven slabs, and no other ligand or sort of surface was tested. With two or more ligands on the atom, one search alone can miss a far lower form. "], "members": [{"member": "amorphous HfO₂ with 6.7 F per nm²", "note": "[Hf with 1 NMe₂] + HNMe₂ → [Hf with 2 NMe₂] + HF. It starts from a rebuilt surface, 0.21 eV below the prepared one in r²SCAN+rVV10, in which the Hf atom has 5 F and 1 O as neighbours. An O and an F beside that atom have traded sites. NMe₂ is dimethylamide. The whole face can rebuild to a lower form. Its own record lists a doubt.", "r²SCAN+rVV10": 0.92, "HSE06-D3(BJ)": 0.82, "rev-vdW-DF2": 0.91, "RPBE": 1.52, "ωB97M-V": 0.85}, {"member": "chlorinated monoclinic HfO₂(-111), with 9.2 Cl per nm²", "note": "[Hf with 1 NMe₂] + HNMe₂ → [Hf with 2 NMe₂] + HCl. It starts from a rebuilt surface, 0.76 eV below the prepared one in r²SCAN+rVV10, in which the Hf atom has already come out onto the surface, 3.2 Å from its site, and has 5 Cl and 1 O as neighbours. Some O and Cl have also changed sites. NMe₂ is dimethylamide. Its own record lists a doubt.", "r²SCAN+rVV10": 0.92, "HSE06-D3(BJ)": 0.95, "rev-vdW-DF2": 0.87, "RPBE": 1.28, "ωB97M-V": 0.91}, {"member": "fluorinated monoclinic HfO₂(-111), with 18.3 F per nm²", "note": "[Hf with 1 NMe₂] + HNMe₂ → [Hf with 2 NMe₂] + HF. It starts from a rebuilt surface, 1.19 eV below the prepared one in r²SCAN+rVV10, in which the Hf atom has already come out onto the surface, 6.3 Å from its site, and has 6 F as neighbours. An O and an F have also traded sites 8 Å from that atom, which gives 0.2 eV of that gain. With 1 NMe₂, 1 of the surface's own O has changed site. That state's energy includes this, on which the methods can differ much. With 1 NMe₂, the Hf atom has moved 6.5 Å from its place in the rebuilt surface. With 2 NMe₂, 1 of the surface's own O has changed site. That state's energy includes this, on which the methods can differ much. With 2 NMe₂, the Hf atom has sunk back towards the slab, which undoes part of the rebuilding. NMe₂ is dimethylamide. The whole face can rebuild to a lower form. Its own record lists a doubt.", "r²SCAN+rVV10": 0.91, "HSE06-D3(BJ)": 0.7, "rev-vdW-DF2": 0.82, "ωB97M-V": 0.94}]}, {"quantity": "the energy for the atom to leave with its ligands, in eV", "methods_and_checks": ["A model of a step in thermal atomic layer etching. Materials and reagents are varied systematically, so this pair needn't be a known or workable etch. Each value is the energy of its equation's right side less the left, so a large positive one is a very unfavourable step. What isn't in square brackets is a gas. Each gas is the one written molecule, though some would condense or form dimers, as those of Al and Ga do strongly. Plane-wave PAW DFT, with no zero-point terms. Learned potentials proposed the structures, r²SCAN+rVV10 converged them, and any other method is a single point on those. RPBE has no dispersion term, so can put a state that dispersion binds, as it does a large adsorbed molecule, far too high. This sort missed our check against the temperatures at which chlorosilanes and TiCl₄ begin to etch fluoride powders, which tests only an order. Over 17 cases, the energy of an atom's whole removal from one flat face in r²SCAN+rVV10 put 28 of 38 like pairs (74%) in the measured order, where the mark was 75% and chance gives 50%. Those cases rest on seven slabs, and no other ligand or sort of surface was tested. With two or more ligands on the atom, one search alone can miss a far lower form. "], "members": [{"member": "amorphous HfO₂ with 6.7 F per nm²", "note": "[Hf with 2 NMe₂] → [vacancy] + HfF₂(NMe₂)₂. It starts from a rebuilt surface, 0.21 eV below the prepared one in r²SCAN+rVV10, in which the Hf atom has 5 F and 1 O as neighbours. An O and an F beside that atom have traded sites. Around the vacancy, 1 of the surface's own O has changed site. That state's energy includes this, on which the methods can differ much. The whole face can rebuild to a lower form. Its own record lists a doubt.", "r²SCAN+rVV10": 5.22, "HSE06-D3(BJ)": 5.06, "rev-vdW-DF2": 4.26, "RPBE": 1.68, "ωB97M-V": 5.48}, {"member": "chlorinated monoclinic HfO₂(-111), with 9.2 Cl per nm²", "note": "[Hf with 2 NMe₂] → [vacancy] + HfCl₂(NMe₂)₂. It starts from a rebuilt surface, 0.76 eV below the prepared one in r²SCAN+rVV10, in which the Hf atom has already come out onto the surface, 3.2 Å from its site, and has 5 Cl and 1 O as neighbours. Some O and Cl have also changed sites. Around the vacancy, 1 of the surface's own O has changed site. That state's energy includes this, on which the methods can differ much. Its own record lists a doubt.", "r²SCAN+rVV10": 2.37, "HSE06-D3(BJ)": 2.59, "rev-vdW-DF2": 1.92, "ωB97M-V": 2.65}, {"member": "fluorinated monoclinic HfO₂(-111), with 18.3 F per nm²", "note": "[Hf with 2 NMe₂] → [vacancy] + HfF₂(NMe₂)₂. It starts from a rebuilt surface, 1.19 eV below the prepared one in r²SCAN+rVV10, in which the Hf atom has already come out onto the surface, 6.3 Å from its site, and has 6 F as neighbours. An O and an F have also traded sites 8 Å from that atom, which gives 0.2 eV of that gain. With 2 NMe₂, 1 of the surface's own O has changed site. That state's energy includes this, on which the methods can differ much. With 2 NMe₂, the Hf atom has sunk back towards the slab, which undoes part of the rebuilding. The whole face can rebuild to a lower form. Its own record lists a doubt.", "r²SCAN+rVV10": 3.37, "HSE06-D3(BJ)": 3.16, "rev-vdW-DF2": 2.48, "ωB97M-V": 3.49}]}, {"quantity": "the energy of the whole removal from this site, in eV", "methods_and_checks": ["A model of a step in thermal atomic layer etching. Materials and reagents are varied systematically, so this pair needn't be a known or workable etch. Each value is the energy of its equation's right side less the left, so a large positive one is a very unfavourable step. What isn't in square brackets is a gas. Each gas is the one written molecule, though some would condense or form dimers, as those of Al and Ga do strongly. Plane-wave PAW DFT, with no zero-point terms. Learned potentials proposed the structures, r²SCAN+rVV10 converged them, and any other method is a single point on those. RPBE has no dispersion term, so can put a state that dispersion binds, as it does a large adsorbed molecule, far too high. This sort missed our check against the temperatures at which chlorosilanes and TiCl₄ begin to etch fluoride powders, which tests only an order. Over 17 cases, the energy of an atom's whole removal from one flat face in r²SCAN+rVV10 put 28 of 38 like pairs (74%) in the measured order, where the mark was 75% and chance gives 50%. Those cases rest on seven slabs, and no other ligand or sort of surface was tested. With two or more ligands on the atom, one search alone can miss a far lower form. "], "members": [{"member": "amorphous HfO₂ with 6.7 F per nm²", "note": "[surface] + 2 HNMe₂ → [vacancy] + HfF₂(NMe₂)₂ + 2 HF. It starts from a rebuilt surface, 0.21 eV below the prepared one in r²SCAN+rVV10, in which the Hf atom has 5 F and 1 O as neighbours. An O and an F beside that atom have traded sites. Around the vacancy, 1 of the surface's own O has changed site. That state's energy includes this, on which the methods can differ much. The whole face can rebuild to a lower form. Its own record lists a doubt.", "r²SCAN+rVV10": 6.78, "HSE06-D3(BJ)": 6.4, "rev-vdW-DF2": 5.79, "RPBE": 4.4, "ωB97M-V": 6.91}, {"member": "chlorinated monoclinic HfO₂(-111), with 9.2 Cl per nm²", "note": "[surface] + 2 HNMe₂ → [vacancy] + HfCl₂(NMe₂)₂ + 2 HCl. It starts from a rebuilt surface, 0.76 eV below the prepared one in r²SCAN+rVV10, in which the Hf atom has already come out onto the surface, 3.2 Å from its site, and has 5 Cl and 1 O as neighbours. Some O and Cl have also changed sites. Around the vacancy, 1 of the surface's own O has changed site. That state's energy includes this, on which the methods can differ much. Its own record lists a doubt.", "r²SCAN+rVV10": 3.91, "HSE06-D3(BJ)": 4.17, "rev-vdW-DF2": 3.37, "RPBE": 1.84, "ωB97M-V": 4.13}, {"member": "fluorinated monoclinic HfO₂(-111), with 18.3 F per nm²", "note": "[surface] + 2 HNMe₂ → [vacancy] + HfF₂(NMe₂)₂ + 2 HF. It starts from a rebuilt surface, 1.19 eV below the prepared one in r²SCAN+rVV10, in which the Hf atom has already come out onto the surface, 6.3 Å from its site, and has 6 F as neighbours. An O and an F have also traded sites 8 Å from that atom, which gives 0.2 eV of that gain. The whole face can rebuild to a lower form. Its own record lists a doubt.", "r²SCAN+rVV10": 5.03, "HSE06-D3(BJ)": 4.72, "rev-vdW-DF2": 4.35, "RPBE": 3.46, "ωB97M-V": 5.11}], "agreement": {"margin": 0.03, "all methods but RPBE": {"on_each_member's_sign": {"agree": 3, "disagree": 0}, "on_each_pair's_order": {"agree": 3, "disagree": 0}}, "all methods": {"on_each_member's_sign": {"agree": 3, "disagree": 0}, "on_each_pair's_order": {"agree": 3, "disagree": 0}}, "HSE06-D3(BJ) against r²SCAN+rVV10": {"on_each_member's_sign": {"agree": 3, "disagree": 0}, "on_each_pair's_order": {"agree": 3, "disagree": 0}, "mean_difference": -0.143, "mean_absolute_difference_as_percent_of_the_mean_size": 6.0, "mean_absolute_difference_in_changes_between_members_as_percent_of_their_mean_size": 22.3}, "rev-vdW-DF2 against r²SCAN+rVV10": {"on_each_member's_sign": {"agree": 3, "disagree": 0}, "on_each_pair's_order": {"agree": 3, "disagree": 0}, "mean_difference": -0.737, "mean_absolute_difference_as_percent_of_the_mean_size": 14.1, "mean_absolute_difference_in_changes_between_members_as_percent_of_their_mean_size": 15.7}, "ωB97M-V against r²SCAN+rVV10": {"on_each_member's_sign": {"agree": 3, "disagree": 0}, "on_each_pair's_order": {"agree": 3, "disagree": 0}, "mean_difference": 0.143, "mean_absolute_difference_as_percent_of_the_mean_size": 2.7, "mean_absolute_difference_in_changes_between_members_as_percent_of_their_mean_size": 4.9}, "RPBE against r²SCAN+rVV10": {"on_each_member's_sign": {"agree": 3, "disagree": 0}, "on_each_pair's_order": {"agree": 3, "disagree": 0}, "mean_difference": -2.01, "mean_absolute_difference_as_percent_of_the_mean_size": 38.3, "mean_absolute_difference_in_changes_between_members_as_percent_of_their_mean_size": 28.2}}}, {"quantity": "the energy to take up the last ligand from another reagent, in eV", "methods_and_checks": ["A model of a step in thermal atomic layer etching. Materials and reagents are varied systematically, so this pair needn't be a known or workable etch. Each value is the energy of its equation's right side less the left, so a large positive one is a very unfavourable step. What isn't in square brackets is a gas. Each gas is the one written molecule, though some would condense or form dimers, as those of Al and Ga do strongly. Plane-wave PAW DFT, with no zero-point terms. Learned potentials proposed the structures, r²SCAN+rVV10 converged them, and any other method is a single point on those. RPBE has no dispersion term, so can put a state that dispersion binds, as it does a large adsorbed molecule, far too high. This sort missed our check against the temperatures at which chlorosilanes and TiCl₄ begin to etch fluoride powders, which tests only an order. Over 17 cases, the energy of an atom's whole removal from one flat face in r²SCAN+rVV10 put 28 of 38 like pairs (74%) in the measured order, where the mark was 75% and chance gives 50%. Those cases rest on seven slabs, and no other ligand or sort of surface was tested. With two or more ligands on the atom, one search alone can miss a far lower form. "], "members": [{"member": "amorphous HfO₂ with 6.7 F per nm²", "note": "[Hf with 1 NMe₂] + Ga(NMe₂)₃ → [Hf with 2 NMe₂] + GaF(NMe₂)₂. It starts from a rebuilt surface, 0.21 eV below the prepared one in r²SCAN+rVV10, in which the Hf atom has 5 F and 1 O as neighbours. An O and an F beside that atom have traded sites. The whole face can rebuild to a lower form. Its own record lists a doubt.", "r²SCAN+rVV10": 0.18, "HSE06-D3(BJ)": 0.14, "rev-vdW-DF2": 0.21, "RPBE": 0.61}, {"member": "fluorinated monoclinic HfO₂(-111), with 18.3 F per nm²", "note": "[Hf with 1 NMe₂] + Ga(NMe₂)₃ → [Hf with 2 NMe₂] + GaF(NMe₂)₂. It starts from a rebuilt surface, 1.19 eV below the prepared one in r²SCAN+rVV10, in which the Hf atom has already come out onto the surface, 6.3 Å from its site, and has 6 F as neighbours. An O and an F have also traded sites 8 Å from that atom, which gives 0.2 eV of that gain. With 1 NMe₂, 1 of the surface's own O has changed site. That state's energy includes this, on which the methods can differ much. With 1 NMe₂, the Hf atom has moved 6.5 Å from its place in the rebuilt surface. With 2 NMe₂, 1 of the surface's own O has changed site. That state's energy includes this, on which the methods can differ much. With 2 NMe₂, the Hf atom has sunk back towards the slab, which undoes part of the rebuilding. The whole face can rebuild to a lower form. Its own record lists a doubt.", "r²SCAN+rVV10": 0.18, "HSE06-D3(BJ)": 0.01, "rev-vdW-DF2": 0.13, "ωB97M-V": 0.24}]}, {"quantity": "the energy of the whole removal from this site by that reagent, in eV", "methods_and_checks": ["A model of a step in thermal atomic layer etching. Materials and reagents are varied systematically, so this pair needn't be a known or workable etch. Each value is the energy of its equation's right side less the left, so a large positive one is a very unfavourable step. What isn't in square brackets is a gas. Each gas is the one written molecule, though some would condense or form dimers, as those of Al and Ga do strongly. Plane-wave PAW DFT, with no zero-point terms. Learned potentials proposed the structures, r²SCAN+rVV10 converged them, and any other method is a single point on those. RPBE has no dispersion term, so can put a state that dispersion binds, as it does a large adsorbed molecule, far too high. This sort missed our check against the temperatures at which chlorosilanes and TiCl₄ begin to etch fluoride powders, which tests only an order. Over 17 cases, the energy of an atom's whole removal from one flat face in r²SCAN+rVV10 put 28 of 38 like pairs (74%) in the measured order, where the mark was 75% and chance gives 50%. Those cases rest on seven slabs, and no other ligand or sort of surface was tested. With two or more ligands on the atom, one search alone can miss a far lower form. "], "members": [{"member": "amorphous HfO₂ with 6.7 F per nm²", "note": "[surface] + 2 Ga(NMe₂)₃ → [vacancy] + HfF₂(NMe₂)₂ + 2 GaF(NMe₂)₂. It starts from a rebuilt surface, 0.21 eV below the prepared one in r²SCAN+rVV10, in which the Hf atom has 5 F and 1 O as neighbours. An O and an F beside that atom have traded sites. Around the vacancy, 1 of the surface's own O has changed site. That state's energy includes this, on which the methods can differ much. The whole face can rebuild to a lower form. Its own record lists a doubt.", "r²SCAN+rVV10": 5.31, "HSE06-D3(BJ)": 5.04, "rev-vdW-DF2": 4.41, "RPBE": 2.58, "ωB97M-V": 5.51}, {"member": "fluorinated monoclinic HfO₂(-111), with 18.3 F per nm²", "note": "[surface] + 2 Ga(NMe₂)₃ → [vacancy] + HfF₂(NMe₂)₂ + 2 GaF(NMe₂)₂. It starts from a rebuilt surface, 1.19 eV below the prepared one in r²SCAN+rVV10, in which the Hf atom has already come out onto the surface, 6.3 Å from its site, and has 6 F as neighbours. An O and an F have also traded sites 8 Å from that atom, which gives 0.2 eV of that gain. The whole face can rebuild to a lower form. Its own record lists a doubt.", "r²SCAN+rVV10": 3.56, "HSE06-D3(BJ)": 3.36, "rev-vdW-DF2": 2.97, "RPBE": 1.64, "ωB97M-V": 3.72}], "agreement": {"margin": 0.03, "all methods but RPBE": {"on_each_member's_sign": {"agree": 2, "disagree": 0}, "on_each_pair's_order": {"agree": 1, "disagree": 0}}, "all methods": {"on_each_member's_sign": {"agree": 2, "disagree": 0}, "on_each_pair's_order": {"agree": 1, "disagree": 0}}, "HSE06-D3(BJ) against r²SCAN+rVV10": {"on_each_member's_sign": {"agree": 2, "disagree": 0}, "on_each_pair's_order": {"agree": 1, "disagree": 0}, "mean_difference": -0.235, "mean_absolute_difference_as_percent_of_the_mean_size": 5.3, "mean_absolute_difference_in_changes_between_members_as_percent_of_their_mean_size": 4.0}, "rev-vdW-DF2 against r²SCAN+rVV10": {"on_each_member's_sign": {"agree": 2, "disagree": 0}, "on_each_pair's_order": {"agree": 1, "disagree": 0}, "mean_difference": -0.745, "mean_absolute_difference_as_percent_of_the_mean_size": 16.8, "mean_absolute_difference_in_changes_between_members_as_percent_of_their_mean_size": 17.7}, "ωB97M-V against r²SCAN+rVV10": {"on_each_member's_sign": {"agree": 2, "disagree": 0}, "on_each_pair's_order": {"agree": 1, "disagree": 0}, "mean_difference": 0.18, "mean_absolute_difference_as_percent_of_the_mean_size": 4.1, "mean_absolute_difference_in_changes_between_members_as_percent_of_their_mean_size": 2.3}, "RPBE against r²SCAN+rVV10": {"on_each_member's_sign": {"agree": 2, "disagree": 0}, "on_each_pair's_order": {"agree": 1, "disagree": 0}, "mean_difference": -2.32, "mean_absolute_difference_as_percent_of_the_mean_size": 52.4, "mean_absolute_difference_in_changes_between_members_as_percent_of_their_mean_size": 46.3}}}]}